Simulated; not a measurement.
{"formula": "BaSrLaBiO6", "space_group": "P222", "property": "electric field gradients and quadrupole couplings", "method": {"name": "r²SCAN", "program": "dft", "known_error": "In our tests on 74 crystals, 83 quadrupole couplings of various elements lay typically 10% from the measured ones, and within 25% four times in five, though small ones can be far off."}, "notes": ["The gradients are for atoms at rest. Vzz is the tensor's principal value of largest size. A coupling is the size of eQVzz/h, for the isotope's tabulated quadrupole moment Q (Stone, IAEA, INDC(NDS)-0833, 2021, and for Bi arXiv:2503.19488). A site's number counts its element's sites in the structure's order. The gradients are calculated with harder PAW data than usual, which can change the gradients at elements other than Bi by about a tenth.", "Spin–orbit coupling is left out, which can move the gradients at and beside Bi. In our tests it moved some heavy elements' by next to nothing, and Bi's in Bi₂Se₃ by over half.", "The remaining notes are on the crystal's structure and ground state.", "The gap in r²SCAN is typically 20 to 30% too narrow, by our tests."], "structure": {"cell": {"a": 8.738, "b": 8.745, "c": 8.698}, "sites": [["Ba", "1a", 0, 0, 0], ["Ba", "1b", 0.5, 0, 0], ["Ba", "1c", 0, 0.5, 0], ["Ba", "1f", 0.5, 0, 0.5], ["Sr", "1d", 0, 0, 0.5], ["Sr", "1e", 0.5, 0.5, 0], ["Sr", "1g", 0, 0.5, 0.5], ["Sr", "1h", 0.5, 0.5, 0.5], ["La", "4u", 0.2502, 0.2517, 0.7486], ["Bi", "4u", 0.2493, 0.2529, 0.2538], ["O", "4u", 0.0142, 0.2364, 0.2053], ["O", "4u", 0.2204, 0.4865, 0.3024], ["O", "4u", 0.2057, 0.2019, 0.4861], ["O", "4u", 0.275, 0.016, 0.2132], ["O", "4u", 0.2921, 0.2987, 0.0179], ["O", "4u", 0.4848, 0.2765, 0.3011]], "relaxed_in": "r²SCAN", "starting_structure": "a calculated one from the Materials Project"}, "values": {"sites": {"Ba1": {"Vzz_1e21_V_per_m2": 15.6, "asymmetry": 0.03, "isotope": "137Ba", "quadrupole_coupling_size_MHz": 89.1, "highest_NQR_line_MHz": 44.5}, "Ba2": {"Vzz_1e21_V_per_m2": 19.6, "asymmetry": 0.57, "isotope": "137Ba", "quadrupole_coupling_size_MHz": 112, "highest_NQR_line_MHz": 58.9}, "Ba3": {"Vzz_1e21_V_per_m2": -8.43, "asymmetry": 0.43, "isotope": "137Ba", "quadrupole_coupling_size_MHz": 48.1, "highest_NQR_line_MHz": 24.8}, "Ba4": {"Vzz_1e21_V_per_m2": -5.99, "asymmetry": 0.06, "isotope": "137Ba", "quadrupole_coupling_size_MHz": 34.2, "highest_NQR_line_MHz": 17.1}, "Sr1": {"Vzz_1e21_V_per_m2": 17.8, "asymmetry": 0.01, "isotope": "87Sr", "quadrupole_coupling_size_MHz": 131, "highest_NQR_line_MHz": 21.9}, "Sr2": {"Vzz_1e21_V_per_m2": 17.0, "asymmetry": 0.0, "isotope": "87Sr", "quadrupole_coupling_size_MHz": 125, "highest_NQR_line_MHz": 20.9}, "Sr3": {"Vzz_1e21_V_per_m2": 12.8, "asymmetry": 0.51, "isotope": "87Sr", "quadrupole_coupling_size_MHz": 94.7, "highest_NQR_line_MHz": 15.4}, "Sr4": {"Vzz_1e21_V_per_m2": 9.4, "asymmetry": 0.07, "isotope": "87Sr", "quadrupole_coupling_size_MHz": 69.3, "highest_NQR_line_MHz": 11.5}, "La": {"Vzz_1e21_V_per_m2": 0.99, "asymmetry": 0.59, "isotope": "139La", "quadrupole_coupling_size_MHz": 4.93, "highest_NQR_line_MHz": 1.02}, "Bi": {"Vzz_1e21_V_per_m2": 1.02, "asymmetry": 0.6, "Vzz_axis": "towards a neighbouring O", "isotope": "209Bi", "quadrupole_coupling_size_MHz": 10.4, "highest_NQR_line_MHz": 1.68}, "O1": {"Vzz_1e21_V_per_m2": 7.77, "asymmetry": 0.22, "isotope": "17O", "quadrupole_coupling_size_MHz": 4.81, "highest_NQR_line_MHz": 1.43}, "O2": {"Vzz_1e21_V_per_m2": 7.7, "asymmetry": 0.22, "isotope": "17O", "quadrupole_coupling_size_MHz": 4.77, "highest_NQR_line_MHz": 1.42}, "O3": {"Vzz_1e21_V_per_m2": 7.98, "asymmetry": 0.31, "isotope": "17O", "quadrupole_coupling_size_MHz": 4.94, "highest_NQR_line_MHz": 1.46}, "O4": {"Vzz_1e21_V_per_m2": 7.72, "asymmetry": 0.28, "isotope": "17O", "quadrupole_coupling_size_MHz": 4.78, "highest_NQR_line_MHz": 1.41}, "O5": {"Vzz_1e21_V_per_m2": 7.98, "asymmetry": 0.25, "isotope": "17O", "quadrupole_coupling_size_MHz": 4.94, "highest_NQR_line_MHz": 1.46}, "O6": {"Vzz_1e21_V_per_m2": 7.66, "asymmetry": 0.19, "isotope": "17O", "quadrupole_coupling_size_MHz": 4.74, "highest_NQR_line_MHz": 1.41}}}, "ground_state": {"method": "r²SCAN", "program": "dft", "energy_above_hull_meV_per_atom": 25, "magnetic_order": "none"}, "notes_on_the_results": {"notes": ["By Löwdin's projections, Bi's p orbital along the axis of Vzz holds 0.57 electrons, and the two across it 0.57 each on average. These counts move charge from anions to cations, so they compare only between sites with like neighbours, and to about 0.03 electron. In our tests an imbalance of under 0.2 electron followed the gradient poorly.", "The remaining notes are on the crystal's structure and ground state.", "Another structure of this formula, one from the Materials Project in space group P-1, lies 14 meV per atom below the crystal."]}, "run_times": {"this_property": ["r²SCAN single point with electric field gradients (40 atoms, 54 k-points, 800 eV cutoff): 2.0 min on 16 vCPUs (Intel Xeon).", "r²SCAN single point (40 atoms, 54 k-points): 53 s on 16 vCPUs (Intel Xeon).", "Together these used 47 vCPU-minutes."]}}